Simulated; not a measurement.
{"formula": "Ba8PtGa2", "space_group": "C2/m", "property": "Bader charges", "method": {"name": "r²SCAN+rVV10, with Bader's analysis of the density", "program": "our DFT code", "known_error": "In our tests on over 100 crystals, our DFT code's and VASP's mean charges of an element differed by 0.01 e in the median, and by about 0.3 e at most, in perchlorates, where our DFT code's match a calculation with all the electrons."}, "notes": ["Sites are numbered by element in the order of the structure's list, and are given only where an element's atoms differ by 0.05 e or more.", "A Bader charge is not an oxidation state: in a salt it's usually smaller, and in an alloy it also counts how the atoms share the space.", "Our own script averages the atoms' charges, and gives any maximum of the density on a bond between two like atoms of a non-metal or metalloid to those atoms.", "The values leave out spin–orbit coupling.", "The remaining notes are on the crystal's structure and ground state.", "r²SCAN+rVV10 can give a metal moments that are too large, or that the real one lacks, and can choose the wrong order."], "caution": "Some of these results are doubtful; see the notes after them.", "values": {"mean_charges_e": null}, "structure": {"cell": {"a": 25.894, "b": 4.523, "c": 9.093, "beta": 91.11}, "sites": [["Ba", "4i", 0.1173, 0, 0.5176], ["Ba", "4i", 0.12, 0, 0.9938], ["Ba", "4i", 0.2507, 0, 0.2592], ["Ba", "4i", 0.4874, 0, 0.7674], ["Pt", "2a", 0, 0, 0], ["Ga", "4i", 0.3472, 0, 0.7361]], "relaxed_in": "r²SCAN+rVV10", "starting_structure": "a calculated one from the Alexandria database"}, "ground_state": {"method": "r²SCAN+rVV10", "program": "our DFT code", "energy_above_hull_meV_per_atom": 42, "magnetic_order": "ferrimagnetic", "kind_of_order_is_decided_in_this_method": false}, "notes_on_the_results": {"notes": ["A run for this analysis departs from the ground state's: a moment differs by 0.25 μB. So one of the two isn't converged, or they are in different states. For that reason its figures, which follow, don't count as the crystal's values.", "Bader charges, in e, as each element's mean: Ba +0.71, Pt −1.77 and Ga −1.90.", "The density has maxima away from the nuclei, whose 0.10 electrons per formula unit belong to no atom.", "Where an element's atoms differ, their charges by site are: Ba1 +0.41, Ba2 +0.83, Ba3 +0.77 and Ba4 +0.82.", "The atoms' regions have mean volumes, in Å³, of: Ba 46.9, Pt 43.0 and Ga 55.6.", "The remaining notes are on the crystal's structure and ground state.", "The magnetic order is undecided, since a rougher run with opposed spins, which are slight within the atomic spheres, ended near or below parallel spins and wasn't followed up.", "In its magnetic order, a distortion shifts atoms by up to 0.02 Å, which is averaged out in the structure that is given."]}, "run_times": {"this_property": ["Our DFT code, r²SCAN+rVV10 single point with Bader charges, 2 runs (11 atoms, 270 k-points, spin-polarised): 25 to 29 min each on 16 vCPUs (AMD EPYC)."]}}